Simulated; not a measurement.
{"formula": "Pb2O(OH)I", "space_group": "C2/m", "property": "band gap", "method": {"name": "HSE06, without phonons or spin–orbit coupling, but for the values that name the coupling", "program": "dft", "known_error": "In our tests on ten halides of Tl or Pb, HSE06 without spin–orbit coupling missed the measured gap by 0.3 eV on average, either way."}, "notes": ["The change that spin–orbit coupling makes to the gap is from HSE06 made self-consistent with it.", "In our tests on five halides of Tl or Pb, HSE06's gap with the coupling was 0.4 to 1.0 eV narrower than the measured one.", "Coordinates of k are in the reciprocal axes of the conventional cell."], "caution": "The crystal's structure or ground state is in some doubt; see the notes after the results.", "values": {"band_gap_eV": 2.87, "gap_type": "indirect, but nearly direct", "valence_top_at": "zone-boundary point k = (1, 0, 0)", "conduction_bottom_at": "zone-boundary point k = (1, 0, −0.5)", "least_direct_gap_eV": 2.89, "least_direct_gap_at": "zone-boundary point k = (1, 0, −0.5)", "band_gap_with_spin_orbit_eV": 2.5, "gap_type_with_spin_orbit": "indirect", "least_direct_gap_with_spin_orbit_eV": 2.54}, "structure": {"cell": {"a": 15.592, "b": 4.112, "c": 9.867, "beta": 109.09}, "sites": [["Pb", "4i", 0.1657, 0, 0.0479], ["Pb", "4i", 0.176, 0, 0.6501], ["O", "4i", 0.2429, 0, 0.3289], ["O", "4i", 0.2482, 0, 0.8898], ["H", "4i", 0.1839, 0, 0.3429], ["I", "4i", 0.0115, 0, 0.2737]], "relaxed_in": "r²SCAN+rVV10", "starting_structure": "a calculated one from the Materials Project"}, "ground_state": {"method": "r²SCAN+rVV10", "program": "dft", "energy_above_hull_meV_per_atom": 116, "band_gap_eV": 2.28, "band_gap_with_spin_orbit_eV": 1.95, "magnetic_order": "none"}, "notes_on_the_results": {"notes": ["The remaining notes are on the crystal's structure and ground state.", "Started from a learned potential's guess instead, DFT relaxes the crystal into another form, with space group C2/m and 25.16 Å³ per atom, which is 6 meV per atom lower, and which the energy above the hull doesn't count."]}, "run_times": {"this_property": ["HSE06 single point with band energies, 2 runs (12 atoms): 18 s (16 k-points, bands at 2 k-points) and 26 s (36 k-points, bands at 5 k-points) on 16 vCPUs (AMD EPYC).", "HSE06+SOC single point with band energies (12 atoms, 16 k-points, bands at 2 k-points): 1.7 min on 16 vCPUs (AMD EPYC).", "Together these used 39 vCPU-minutes."]}}